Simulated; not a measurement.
{"formula": "CsVO2(SeO3)", "space_group": "P2_1", "property": "Pockels effect", "method": {"name": "r²SCAN perturbation theory for χ⁽²⁾, the Raman tensors, the Born charges and the vibrations at Γ, in a clamped cell at 0 K and at low optical frequency", "program": "The DFT code, with our own scripts for combining those by Veithen, Gonze and Ghosez's formula", "known_error": "In our tests on ten bulk crystals with gaps over 1.5 eV in r²SCAN, a main entry was typically 16% from the measured one and 0.6 to 1.3 times it, but three or four times off against films of AlN and GaN, and other entries were rougher."}, "notes": ["r is in Voigt's notation, with x along a, y along b and z normal to both. Symmetry gives the entries that aren't listed, and all change sign in the inverted crystal.", "Each largest value is over all polarisations of the light and directions of the field. The field's sense, which isn't given, is the one that makes r positive, and its parts' signs follow that.", "A field E changes the refractive index n by −n³rE/2.", "The electrons' and the ions' parts are given for the six largest entries only.", "The remaining notes are on the crystal's structure and ground state.", "In a chromate or an alkali metal's vanadate, the gap in r²SCAN can be too wide, as four were by 15 to 23% in our tests."], "structure": {"cell": {"a": 7.916, "b": 7.909, "c": 9.495, "beta": 92.67}, "sites": [["Cs", "2a", 0.0924, 0, 0.1338], ["Cs", "2a", 0.3779, 0.2345, 0.6089], ["V", "2a", 0.0802, 0.5425, 0.2691], ["V", "2a", 0.4291, 0.6758, 0.7643], ["Se", "2a", 0.1191, 0.7435, 0.5533], ["Se", "2a", 0.3823, 0.4643, 0.0715], ["O", "2a", 0.0043, 0.1035, 0.5428], ["O", "2a", 0.0282, 0.3092, 0.334], ["O", "2a", 0.0668, 0.1341, 0.8275], ["O", "2a", 0.1872, 0.4048, 0.1267], ["O", "2a", 0.2233, 0.5982, 0.6616], ["O", "2a", 0.2422, 0.6715, 0.2896], ["O", "2a", 0.3301, 0.5034, 0.9002], ["O", "2a", 0.4189, 0.8626, 0.6876], ["O", "2a", 0.4224, 0.0715, 0.3083], ["O", "2a", 0.4727, 0.2658, 0.0587]], "relaxed_in": "r²SCAN", "starting_structure": "a calculated one from the Materials Project"}, "values": {"largest_r_pm_per_V": 6.66, "largest_n3r_pm_per_V": 36.0, "largest_n3r_over_the_permittivity_along_the_field_pm_per_V": 4.7, "of_the_largest_r": {"light_polarised": "at θ = 60° from z and φ = 120° from x", "field": "at θ = 56° from z and φ = 123° from x", "electrons_part_pm_per_V": 2.4, "ions_part_pm_per_V": 4.26, "clamped_permittivity_along_the_field": 7.81}, "of_the_largest_n3r_over_the_permittivity": {"light_polarised": "at θ = 58° from z and φ = 120° from x", "field": "at θ = 66° from z and φ = 122° from x", "refractive_index": 1.755, "r_pm_per_V": 6.54, "electrons_part_pm_per_V": 2.42, "ions_part_pm_per_V": 4.12, "clamped_permittivity_along_the_field": 7.51}, "r_pm_per_V": {"r22": 5.11, "r43": 3.32, "r12": 2.85, "r32": 2.56, "r61": 2.22, "r41": -2.01, "r63": -1.94, "r52": -1.37}, "electrons_parts_pm_per_V": {"r22": 1.96, "r43": 0.49, "r12": 0.98, "r32": 0.47, "r61": 0.97, "r41": -0.92}, "ions_parts_pm_per_V": {"r22": 3.16, "r43": 2.82, "r12": 1.88, "r32": 2.09, "r61": 1.25, "r41": -1.1}, "refractive_indices_for_light_polarised": {"along b": 1.743, "at θ = 80° from z and φ = 180° from x": 1.746, "at θ = 10° from z and φ = 0° from x": 1.804}}, "ground_state": {"method": "r²SCAN", "program": "dft", "energy_above_hull_meV_per_atom": 0, "magnetic_order": "none"}, "notes_on_the_results": {"notes": ["The electrons' response keeps r²SCAN's own gap, which is about 3.4 eV on its k-mesh, though a mesh can miss the band edges. The cell is clamped, as above its acoustic resonances, so the part that a piezoelectric strain adds is left out.", "The product n³r is largest for about the same light and field as r."]}, "run_times": {"this_property": ["r²SCAN DFPT Raman tensors and χ⁽²⁾ with their ground state (32 atoms, 2×2×2 k-mesh, 18-point k-mesh for the density and further k-points of its own for the field's response): 4.0 min on 16 vCPUs (Intel Xeon).", "r²SCAN DFPT Γ-point phonons, permittivity and Born charges with their ground state (32 atoms, 3×3×3 k-mesh, further k-points of its own for the field's response): 2.5 min on 16 vCPUs (AMD EPYC).", "Together these used 1.7 vCPU-hours."]}}